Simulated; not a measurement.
{"formula": "BaGa2SiS6", "space_group": "P1", "property": "band gap under pressure", "method": {"name": "r²SCAN, from cells of slightly less and more volume with the shape and atoms relaxed, at 0 K", "program": "dft", "known_error": "In our tests of r²SCAN on nine mostly stiff crystals without moments, the gap's dE/d ln V was on average 1.0 eV from the measured one and its dE/dP 7 meV per GPa, though a soft crystal's error per GPa can be many times that."}, "notes": ["The remaining notes are on the crystal's structure and ground state.", "The gap in r²SCAN is typically 20 to 30% too narrow, by our tests."], "structure": {"cell": {"a": 6.167, "b": 6.251, "c": 6.412, "alpha": 99.25, "beta": 104.03, "gamma": 98.06}, "sites": [["Ba", "1a", 0, 0, 0], ["Ga", "1a", 0.5269, 0.3882, 0.8246], ["Ga", "1a", 0.7881, 0.527, 0.418], ["Si", "1a", 0.3709, 0.8157, 0.5566], ["S", "1a", 0.1132, 0.5954, 0.2998], ["S", "1a", 0.2443, 0.1177, 0.5805], ["S", "1a", 0.4237, 0.7284, 0.8695], ["S", "1a", 0.5669, 0.2587, 0.1388], ["S", "1a", 0.6794, 0.8636, 0.4655], ["S", "1a", 0.8668, 0.4395, 0.7527]], "relaxed_in": "r²SCAN", "starting_structure": "a calculated one from the Materials Project"}, "values": {"gap_slope_with_pressure_meV_per_GPa": -86.5, "gap_slope_with_log_volume_eV": 3.13, "least_direct_gap_slope_with_log_volume_eV": 2.83, "hydrostatic_bulk_modulus_GPa": 36.2}, "ground_state": {"method": "r²SCAN", "program": "dft", "energy_above_hull_meV_per_atom": 0, "band_gap_eV": 3.24, "magnetic_order": "none"}, "notes_on_the_results": {"notes": ["With 2% less and more volume (steps of 0.02 in ln V), and the shape and atoms relaxed, the pressure changes by +0.77 and −0.68 GPa, which is a bulk modulus of 36.2 GPa. Each 1% of volume changes a by 0.34%, b by 0.29% and c by 0.42%, and the angles too.", "The r²SCAN gap changes by −62 meV when squeezed and by +63 meV when stretched, so dE/d ln V is 3.13 eV and dE/dP is −86.5 meV per GPa.", "The least direct gap changes by −56 meV when squeezed and by +57 meV when stretched, so its dE/d ln V is 2.83 eV and its dE/dP is −78.2 meV per GPa."]}, "run_times": {"this_property": ["r²SCAN relaxation in a fixed cell, 11 runs (10 atoms, 180 k-points): from 15 s (1 step) to 44 s (5 steps) on 16 vCPUs (AMD EPYC), summing to 5.2 min.", "r²SCAN single point with band energies, 3 runs (10 atoms, 48 k-points, bands at 79 k-points): 8 to 13 s each on 16 vCPUs (AMD EPYC), summing to 32 s.", "Together these used 93 vCPU-minutes."]}}